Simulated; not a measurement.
{"formula": "Cr2F5", "space_group": "C2/c", "property": "magnetic ordering temperature, exchange couplings and magnons", "method": {"name": "r²SCAN+U (U = 1 eV on Cr) fit to collinear orders' energies, with a classical Monte Carlo", "program": "The DFT code and UppASD 6.0.2", "known_error": "On oxides and fluorides with a U it was mostly too low, and came within a quarter of the measured ordering temperature for 7 of 9 in our first test but only 1 of 11 in a second, where it gave 0.1 to 2 times the measured one, and it was far too high for a ferromagnetic iodide."}, "notes": ["These values belong to the calculated collinear order, which may well not be the real one, and another order would have others.", "The couplings are from the energies of collinear orders, with the relaxed crystal held. 25 runs were made, in cells of up to 28 atoms. The k-meshes have 30 to 45 points.", "The model leaves out anisotropy, which can hold a collinear order against a small gain.", "The Curie–Weiss temperature is much rougher than an ordering temperature, and can have the wrong sign where couplings compete.", "A coupling's neighbours are the number of such pairs that an atom of its first site has, on average.", "With a U the couplings and magnons may still be too strong. Classical spins order too low, which can hide that in the temperature.", "An element's sites are numbered as they come in the structure.", "The remaining notes are on the crystal's structure and ground state.", "In our tests on five chlorides and bromides, the gap in r²SCAN with a U was up to 1.5 eV too narrow. We have tested no fluoride, whose gap may be several eV too narrow.", "r²SCAN+U can choose the wrong magnetic order, or give one to a crystal that really has none."], "caution": "Some of these results are doubtful; see the notes after them.", "values": {"neel_temperature_K": null, "mean_field_temperature_K": null, "curie_weiss_temperature_K": -12, "model_keeps_the_order": false, "magnon_bandwidth_meV": null, "mean_spins_with_what_they_induce_μB": {"Cr1": 4.0, "Cr2": 3.0}, "chief_couplings": [{"pair": "Cr1–Cr2", "distance_Å": 3.57, "neighbours": 2, "spins": "parallel", "J_meV": 2.16}, {"pair": "Cr1–Cr2", "distance_Å": 3.73, "neighbours": 2, "spins": "opposed", "J_meV": -5.1}, {"pair": "Cr1–Cr2", "distance_Å": 3.91, "neighbours": 2, "spins": "parallel", "J_meV": 0.27}, {"pair": "Cr1–Cr2", "distance_Å": 5.26, "neighbours": 2, "spins": "opposed", "J_meV": 0.12}, {"pair": "Cr1–Cr1", "distance_Å": 3.72, "neighbours": 2, "spins": "parallel", "J_meV": 2.66}, {"pair": "Cr1–Cr1", "distance_Å": 5.16, "neighbours": 4, "spins": "opposed", "J_meV": 0.1}, {"pair": "Cr2–Cr2", "distance_Å": 3.72, "neighbours": 2, "spins": "parallel", "J_meV": -2.57}]}, "measured": ["The measured magnetic order is antiferromagnetic, by magnetic susceptibility, at low temperature (quoted by Jezierski et al., arXiv:2402.17399, 2024).", "The measured Néel temperature is 40 K, by magnetic susceptibility (quoted by Lacorre et al., Journal of Solid State Chemistry, 1992).", "The measured Weiss temperature is −95 K, from the magnetic susceptibility (quoted by Lacorre et al., Journal of Solid State Chemistry, 1992).", "A real order can be non-collinear, or repeat over a longer distance than any of the few arrangements that are calculated.", "A measured Weiss temperature is the intercept of a fit, and depends on the range that is fitted and on the crystal field as well as on the exchange.", "Measured: Curie-Weiss temperature -95 K (from the magnetic susceptibility)."], "structure": {"cell": {"a": 7.81, "b": 7.453, "c": 7.131, "beta": 120.56}, "sites": [["Cr", "4c", 0.25, 0.25, 0], ["Cr", "4d", 0.25, 0.25, 0.5], ["F", "4e", 0, 0.1838, 0.25], ["F", "8f", 0.1327, 0.223, 0.6787], ["F", "8f", 0.1808, 0.4957, 0.4602]], "relaxed_in": "r²SCAN+U (U = 1 eV on Cr)", "starting_structure": "a measured one from the Crystallography Open Database"}, "ground_state": {"method": "r²SCAN+U", "program": "dft", "energy_above_hull_meV_per_atom": 10, "magnetic_order": "antiferromagnetic"}, "notes_on_the_results": {"notes": ["They are fitted to E = −Σ J e·e over pairs of unit vectors, so a positive J favours parallel spins. There are 16 couplings, out to 6.5 Å, which take in those of longer bonds. Of the couplings, 9 are too small to tell from none, and taken as none. The fit misses the energies by 0.10 meV per spin, where those energies span 15 meV per spin.", "All of one atom's couplings add up to: Cr1 +19.7, Cr2 +9.67 meV. In such a sum each counts as positive where it favours this order. In the model, parallel spins lie 9.7 meV per spin above this order, with the structure held.", "Cooled in UppASD, the model ends in a spiral or canted state, 0.28 meV per spin below this order. That gain is 3.7% of the cooled state's energy. In that state the Cr2–Cr2 pairs at 3.72 Å that are parallel in this order have a mean cosine of −0.12, and the Cr1–Cr1 pairs at 3.72 Å that are parallel in this order have a mean cosine of +0.52.", "In a classical Monte Carlo (UppASD) the cooled state orders at 32 K, against 60 K in mean field. Since that state isn't the collinear order that was calculated, neither of its temperatures is given as a value.", "With the same couplings, quantum spins that all had one S would have mean-field and Curie–Weiss temperatures (S + 1)/S times as large as these classical ones. But the model's moments differ in size, and if the real spins do too, no such factor holds.", "The remaining notes are on the crystal's structure and ground state.", "The lowest calculated mixture of competing phases rests on the fitted energy of Cr, with which that metal's compounds are usually off by 0.1 eV for each of its atoms, and seldom by over 0.3. Alloys and other metal-rich compounds of Cr are left out in r²SCAN+U, and one of them might lower the mixture.", "In rougher runs, whose k-points may differ, another magnetic order has nearly the lowest one's energy, and a gap in r²SCAN+U that is about 0.4 eV wider."]}, "run_times": {"this_property": ["r²SCAN+U single point, 19 runs (28 atoms, spin-polarised): from 8 s (36 k-points) to 60 s (30 k-points) on 16 vCPUs, summing to 6.5 min.", "r²SCAN+U single point, 6 runs (14 atoms, 45 k-points, spin-polarised): 9 to 29 s each on 4 vCPUs, summing to 94 s.", "UppASD, classical Heisenberg Monte Carlo temperature scan with the model's ground state (8 spins and 48 couplings per cell, supercells of some thousands of spins): 22 s on 16 vCPUs (AMD EPYC).", "Together these used 1.9 vCPU-hours."]}}